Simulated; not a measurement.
{"formula": "LuAlB4", "space_group": "Cmmm", "property": "Seebeck coefficient against doping and temperature", "of": {"carriers": "holes"}, "method": {"name": "Boltzmann equation at a constant relaxation time, on HSE06's bands with spin–orbit coupling, as our own script fitted them to its levels and r²SCAN's", "program": "The DFT code and BoltzTraP2 26.3.1", "known_error": "In our tests on five undoped semimetals at 300 K, it had the wrong sign in two, and missed the measured coefficients by 8 to 79 μV/K, while it gave another, Fe₂VAl, a false gap of about 1 eV. In later tests with the DFT code on ScAs and WSi₂, whose bands overlap by over 1 eV, it had the right signs, and missed their small coefficients by up to 7 μV/K. Our only test on a doped crystal whose bands overlap by over 0.1 eV in r²SCAN was Cu₃SbSe₄, which is really a semiconductor, and there it missed measured coefficients by up to 370 μV/K."}, "notes": ["Each mass is that of one parabolic band with as many holes and the same conductivity or Seebeck coefficient. Those are of the holes alone, and count the undoped crystal's own among them.", "The values without an axis are for grains of all orientations side by side.", "While one sign of carrier conducts, the coefficient depends on how the relaxation time changes with energy, and not on its length. The second set of values has scattering in proportion to the density of states, which in doped crystals missed measurements by more, nearly always falling short, and sometimes had the wrong sign. Among undoped semimetals it had the measured sign in CoSi, NbP, NbAs, TaAs and ScAs, but on r²SCAN's bands not in Fe₂VAl.", "Doping only moves the Fermi level in the static crystal's bands, which is crude at 10²¹ per cm³. Phonon drag and polarons are left out, and whether the crystal can be so doped or so heated isn't calculated."], "caution": "Some of these results are doubtful; see the notes after them.", "structure": {"cell": {"a": 7.262, "b": 9.248, "c": 3.49}, "sites": [["Lu", "4i", 0, 0.1998, 0], ["Al", "4g", 0.3198, 0, 0], ["B", "4h", 0.1209, 0, 0.5], ["B", "4j", 0, 0.4071, 0.5], ["B", "8q", 0.223, 0.3401, 0.5]], "relaxed_in": "r²SCAN", "starting_structure": "a measured one from the Crystallography Open Database"}, "values": {"seebeck_coefficient_microvolt_per_K": null}, "ground_state": {"method": "r²SCAN", "program": "dft", "energy_above_hull_meV_per_atom": 0, "magnetic_order": "none"}, "notes_on_the_results": {"notes": ["The fit to HSE06's levels misses by more than our check allows. The interpolation misses further points by about 28 meV, which is more than our check allows. So the figures are only a guide, and aren't counted as this crystal's values.", "The bands are r²SCAN's, corrected by a fit to HSE06's own levels at 85 k-points. Near the edges the fit misses a point that is left out of it by about 75 meV, on average.", "The bands have an overlap of 1.80 eV, against an overlap of 1.69 eV in r²SCAN with spin–orbit coupling. A narrow gap or an overlap can change much with the method, and these results with it. HSE06 was made self-consistent on a thin k-mesh, which can widen a narrow gap by about 0.05 eV.", "Within 0.3 eV of their top, the valence bands have maxima at a point near k = (0.03, 1, 0.15) (4 valleys), at a point near k = (0.01, 0.43, 0.19) (4 valleys, 0.03 eV lower), at a point near k = (0.81, 0, 0.16) (4 valleys, 0.04 eV lower), at a point near k = (0.21, 0.51, 0.17) (8 valleys, 0.06 eV lower) and further off at other points. Here k is in the reciprocal axes of the conventional cell. Valleys with a barrier of under 15 meV between them count as one.", "BoltzTraP2 interpolated the bands from 851 k-points that symmetry leaves distinct, and misses further points in and around the overlap by about 28 meV.", "If the real crystal has a gap, even HSE06 may leave it too narrow or closed, since the structure was relaxed without one, which can move the bonds that set it.", "The undoped crystal's own electrons and holes change the coefficient by 10 μV/K or more up to 10²¹ per cm³ at 300 K, up to 10²¹ at 600 K and up to 10²¹ at 900 K, and the second set's often at heavier doping and lower temperature too. Those values hang on the overlap, and on giving electrons and holes the same relaxation time.", "The undoped values hang on the overlap, and the coefficient above all on the assumption that electrons and holes have the same relaxation time.", "The highest power factor is sought among the dopings of 10¹⁷ to 10²¹ per cm³ that give the coefficient the carriers' own sign, and leave the Fermi level within 0.5 eV of the overlap. At 600 and 900 K it is still rising at one of those limits. At 300, 600 and 900 K its coefficient is under 100 μV/K in size, so the carriers' own conduction of heat would leave a poor thermoelectric."]}, "run_times": {"this_property": ["r²SCAN+SOC single point with band energies, 11 runs (12 atoms, 432 k-points): from 14 s (bands at 12 k-points) to 26 s (bands at 133 k-points) on 16 vCPUs (AMD EPYC), summing to 3.9 min.", "Gaussian-process model of a hybrid's correction to the bands, 5 runs: 1 to 2 s each on 4 vCPUs (AMD EPYC), summing to 9 s.", "HSE06+SOC single point with band energies, 4 runs (12 atoms, 45 k-points, light settings): from 34 s to 50 s (both of those: bands at 17 k-points) on 16 vCPUs (AMD EPYC), summing to 2.9 min.", "BoltzTraP2, band interpolation and Boltzmann transport (12 atoms, 9 bands, 851 irreducible k-points): 40 s on 4 vCPUs (AMD EPYC).", "BoltzTraP2, band interpolation and search for valleys (12 atoms, 9 bands, 851 irreducible k-points): 31 s on 4 vCPUs (AMD EPYC).", "Together these used 1.9 vCPU-hours."]}}